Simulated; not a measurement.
{"formula": "Y5Mg24", "space_group": "I-43m", "property": "relaxed structure and formation energy", "method": {"name": "r²SCAN", "program": "dft", "known_error": "On alloys and other crystals with few anions or none in our tests, it missed measured formation enthalpies by 0.05 eV per atom and volumes by 1.5% on average. Its competing phases and elements may have used one too. Put on one zero, their energies agreed within 0.13 meV per atom in nine of ten, but about one magnetic run in fifty ended in another state."}, "notes": ["A learned potential took the relaxation's first steps, and DFT finished it. No distortion of lower symmetry was looked for, except any that an order of spins or orbitals brings, so the crystal may be unstable against one.", "The hull is built from a list of measured and predicted phases of these elements, in the same method. Most of those were relaxed by a learned potential and then loosely by DFT, which in a few left the potential's cell as it was.", "In our tests the cohesive energies of 22 transition metals missed by 0.4 eV per atom on average, and a compound carries its elements' errors in proportion.", "The states at the Fermi level are averaged over about 0.1 eV.", "A label such as Y1 counts that element's sites, in the structure's order.", "The formation energy is relative to hcp Y (ferromagnetic in r²SCAN, unlike the real metal; the moments lower it by about 40 meV per atom) and hcp Mg.", "Our list of phases has no other structure of this formula, so none was compared."], "caution": "Some of these results are doubtful; see the notes after them.", "values": {"formation_energy_eV_per_atom": -0.061, "energy_above_hull_meV_per_atom": 10, "cohesive_energy_eV_per_atom": 2.19, "band_gap_eV": 0.0, "states_at_fermi_level_per_eV_per_atom": 0.62, "unenhanced_sommerfeld_coefficient_mJ_per_K2_per_mol_of_atoms": 1.46, "density_g_per_cm3": 2.39, "volume_Å3_per_atom": 24.58, "magnetic_order": "ferromagnetic", "kind_of_order_is_decided_in_this_method": false, "net_moment_μB_per_formula_unit": 0.46, "dimensions_of_bonding": 3, "is_polar": false, "nearest_neighbours_Å": {"Mg–Mg": 2.87, "Y–Mg": 3.23}, "neighbours": {"Y1": "12 Mg at 3.47 Å and 4 Y at 3.66 Å", "Y2": "15 Mg at 3.23 to 3.65 Å and 1 Y at 3.66 Å", "Mg1": "8 Mg at 2.87 to 3.42 Å and 4 Y (1 at 3.47, 2 at 3.48 and 1 at 3.56 Å) [distorted icosahedron]", "Mg2": "11 Mg at 2.95 to 3.42 Å and 2 Y at 3.23 and 3.65 Å"}, "lowest_mixture_of_other_formulas": [{"formula": "Y2Mg7", "space_group": "Cmcm", "share_of_atoms": 0.776, "formation_energy_eV_per_atom": -0.092, "structure_is_by_analogy": true}, {"formula": "Mg", "share_of_atoms": 0.224}], "energy_above_that_mixture_meV_per_atom": 10}, "measured": ["The measured enthalpy of formation is −0.0777 eV per atom, by calorimetry, taken here to be of the form with space group I-43m (quoted by Mezbahul-Islam et al., Journal of Materials, 2014).", "A measured enthalpy of formation is usually for about 298 K, and from the elements in their standard states. It includes zero-point motion and the heat that the compound and its elements take up from 0 K, which a calculated formation energy leaves out.", "Measured: formation enthalpy -217 kJ/mol, or -0.0777 eV per atom (by calorimetry).", "Measured: formation enthalpy -217.5 kJ/mol (calorimetry).", "Measured: formation enthalpy -217 kJ/mol (by calorimetry)."], "structure": {"cell": {"a": 11.255}, "sites": [["Y", "2a", 0, 0, 0], ["Y", "8c", 0.1876, 0.1876, 0.1876], ["Mg", "24g", 0.09, 0.09, 0.7189], ["Mg", "24g", 0.1438, 0.1438, 0.4683]], "relaxed_in": "r²SCAN", "before_relaxation": {"source": "a calculated one from the Materials Project", "space_group": "I-43m", "cell": {"a": 11.236}, "sites": [["Y", "2a", 0, 0, 0], ["Y", "8c", 0.1881, 0.1881, 0.1881], ["Mg", "24g", 0.0894, 0.0894, 0.7202], ["Mg", "24g", 0.1432, 0.1432, 0.4698]]}}, "notes_on_the_results": {"notes": ["Another state ties with parallel spins, which are shown by convention.", "The relaxed crystal is itself among the listed phases, one from the Materials Project, and the Materials Project or the COD lists a sample in its space group.", "The magnetic order is undecided, since the lowest states are too close to rank with confidence. DFT often gives a metal weak moments that the real one lacks, so this one's may not be real."]}, "run_times": {"relaxation_and_ground_state": ["r²SCAN single point, 2 runs (29 atoms): 22 s (4×4×4 k-mesh, light settings) and 46 s (3×3×3 k-mesh, spin-polarised) on 4 vCPUs (AMD EPYC).", "r²SCAN single point, 9 runs (spin-polarised): from 21 s (29 atoms, 4×4×4 k-mesh, light settings) to 6.3 min (58 atoms, 108 k-points) on 16 vCPUs (AMD EPYC), summing to 18 min.", "r²SCAN relaxation (29 atoms, 4×4×4 k-mesh, spin-polarised, 4 steps): 42 s on 16 vCPUs (AMD EPYC).", "r²SCAN single point with band energies (29 atoms, 6×6×6 k-mesh, bands at 32 k-points, spin-polarised): 1.8 min on 16 vCPUs (AMD EPYC).", "Together these used 5.5 vCPU-hours."]}}